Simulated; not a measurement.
{"formula": "ScNi2Sn", "space_group": "Fm-3m", "property": "core-level shift in X-ray photoemission", "of": {"line": "Sc 2p", "reference": "scandium, in space group 194"}, "method": {"name": "r²SCAN without spin–orbit coupling, with a core electron lifted to the Fermi level on one atom in a supercell of 32 atoms, and the valence electrons relaxed (ΔSCF). Our own script subtracts the reference crystal's result", "program": "VASP 6.6.1", "known_error": "In our tests on 43 lines of metals it missed the measured shifts by 0.3 eV on average, and Pd's and Pt's in intermetallics were about 0.6 too high."}, "notes": ["A positive shift is a higher binding energy than the reference's. The initial-state part is from the level's depth in the ground state, and the screening part is positive where the hole is screened less well than in the reference. Satellites, vibrations and surfaces are left out.", "The level's depth is from the crystal's own cell, and the screening part from two runs of the supercell with the same settings, with the hole and without. There the hole's atom is a species of its own, and the others may have softer PAW files.", "The reference was calculated at its measured structure."], "values": {"binding_energy_from_the_fermi_level_eV": 398.42, "binding_energy_shift_eV": 0.12, "initial_state_part_eV": -0.26, "screening_part_eV": 0.38, "counted_from": "the Fermi level", "reference_counted_from": "the Fermi level"}, "structure": {"cell": {"a": 6.21}, "sites": [["Sc", "4a", 0, 0, 0], ["Ni", "8c", 0.25, 0.25, 0.25], ["Sn", "4b", 0.5, 0.5, 0.5]], "relaxed_in": "r²SCAN", "starting_structure": "a measured one from the Crystallography Open Database"}, "ground_state": {"method": "r²SCAN", "program": "our DFT code", "energy_above_hull_meV_per_atom": 5, "magnetic_order": "none"}, "run_times": {"this_property": ["VASP, r²SCAN ground state with its core levels, 2 runs: 26 s (2 atoms, 5,200 k-points) and 84 s (4 atoms, 15×15×15 k-mesh) on 16 vCPUs (AMD EPYC).", "VASP, r²SCAN ΔSCF core-level binding energy from a ground state and a core-hole run, 2 runs: 7.8 min (32 atoms, 4×4×4 k-mesh) and 11 min (36 atoms, 48 k-points) on 16 vCPUs.", "Together these used 5.5 vCPU-hours.", "Its runs, timed or not, include those on its reference."]}}